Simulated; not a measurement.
{"formula": "Y4SbP2", "space_group": "Cmcm", "property": "relaxed structure and formation energy", "method": {"name": "r²SCAN+rVV10", "program": "dft", "known_error": "On compounds with a large volume per atom in our tests, it missed measured formation enthalpies by 0.06 eV per atom and volumes by 1.7% on average. Its competing phases and elements may have used any of our builds. Put on one zero, their energies agreed within 0.13 meV per atom in nine of ten, but about one magnetic run in fifty ended in another state."}, "notes": ["A learned potential took the relaxation's first steps, and DFT finished it. No distortion of lower symmetry was looked for, except any that an order of spins or orbitals brings, so the crystal may be unstable against one.", "The values with spin–orbit coupling rest on a further run, with no atom moved and the spins started along c. All the others leave it out.", "The hull is built from a list of measured and predicted phases of these elements, in the same method. Most of those were relaxed by a learned potential and then loosely by DFT, which in a few left the potential's cell as it was.", "In our tests the cohesive energies of 22 transition metals missed by 0.4 eV per atom on average, and a compound carries its elements' errors in proportion.", "The states at the Fermi level are averaged over about 0.1 eV.", "A label such as Y1 counts that element's sites, in the structure's order.", "Our list of phases has no other structure of this formula, so none was compared."], "caution": "Some of these results are doubtful; see the notes after them.", "structure": {"cell": {"a": 4.079, "b": 13.169, "c": 13.429}, "sites": [["Y", "4a", 0, 0, 0], ["Y", "4c", 0, 0.4381, 0.25], ["Y", "8f", 0, 0.2652, 0.6162], ["Sb", "4c", 0, 0.1088, 0.25], ["P", "8f", 0, 0.3663, 0.06]], "relaxed_in": "r²SCAN+rVV10", "before_relaxation": {"source": "a calculated one from the Alexandria database", "space_group": "Cmcm", "cell": {"a": 4.099, "b": 13.185, "c": 13.499}, "sites": [["Y", "4a", 0, 0, 0], ["Y", "4c", 0, 0.4377, 0.25], ["Y", "8f", 0, 0.2649, 0.6161], ["Sb", "4c", 0, 0.1092, 0.25], ["P", "8f", 0, 0.366, 0.0594]]}}, "values": {"formation_energy_eV_per_atom": -1.503, "energy_above_hull_meV_per_atom": 21, "cohesive_energy_eV_per_atom": 5.4, "band_gap_eV": 0.0, "states_at_fermi_level_per_eV_per_atom": 0.59, "unenhanced_sommerfeld_coefficient_mJ_per_K2_per_mol_of_atoms": 1.39, "density_g_per_cm3": 4.97, "volume_Å3_per_atom": 25.77, "magnetic_order": "antiferromagnetic", "kind_of_order_is_decided_in_this_method": true, "net_moment_μB_per_formula_unit": 0.0, "formation_energy_with_spin_orbit_eV_per_atom": -1.503, "band_gap_with_spin_orbit_eV": 0.0, "states_at_fermi_level_with_spin_orbit_per_eV_per_atom": 0.59, "dimensions_of_bonding": 3, "is_polar": false, "nearest_neighbours_Å": {"Y–P": 2.71, "Y–Sb": 3.04}, "neighbours": {"Y1": "4 P at 2.81 Å and 2 Sb at 3.65 Å [YP₄ square]", "Y2": "2 P at 2.72 Å (139° apart) and 2 Sb at 3.04 Å [YP₂Sb₂, with angles of 84, 105 and 139°]", "Y3": "3 P (1 at 2.71 and 2 at 2.78 Å), 2 Sb at 3.18 Å and 1 Y at 3.59 Å", "Sb": "8 Y (2 at 3.04, 4 at 3.18 and 2 at 3.65 Å) [1 more Y at 4.34 Å]", "P": "6 Y at 2.71 to 2.81 Å [PY₆ octahedron, angles 86 to 94°]"}, "lowest_mixture_of_other_formulas": [{"formula": "Y6SbP4", "space_group": "Cmcm", "share_of_atoms": 0.673, "formation_energy_eV_per_atom": -1.665, "structure_is_from": "Alexandria"}, {"formula": "Y5Sb2P", "space_group": "Pnma", "share_of_atoms": 0.327, "formation_energy_eV_per_atom": -1.233, "structure_is_by_analogy": true}], "energy_above_that_mixture_meV_per_atom": 21}, "notes_on_the_results": {"notes": ["Through its 4 P, Y1 shares edges with 4 Y, and corners with 12 Y (Y–P–Y 93 to 179°). Through its 2 P, Y2 shares corners with 10 Y (Y–P–Y 88 to 171°). Through its 3 P, Y3 shares edges with 3 Y, and corners with 9 Y (Y–P–Y 88 to 179°). That count leaves out Sb.", "The formation energy is relative to hcp Y (ferromagnetic in r²SCAN+rVV10, unlike the real metal; the moments lower that metal by about 40 meV per Y atom), rhombohedral Sb and black P (measured enthalpies usually start from red P or else from white P, which lies higher).", "Only some starts reach its moments, and DFT often gives such a metal moments that the real one lacks, so this one's may not be real."]}, "run_times": {"relaxation_and_ground_state": ["The learned potential PET-MAD, first guess at the structure, which DFT may not use (14 atoms): 15 s on 4 vCPUs (AMD EPYC).", "r²SCAN+rVV10 single point, 2 runs (14 atoms): 8 s (96 k-points, light settings) and 19 s (24 k-points, spin-polarised) on 4 vCPUs (AMD EPYC).", "r²SCAN+rVV10 single point, 11 runs: from 8 s (14 atoms, 96 k-points, spin-polarised, light settings) to 53 s (28 atoms, 120 k-points, spin-polarised) on 16 vCPUs (AMD EPYC), summing to 4.4 min.", "r²SCAN+rVV10 relaxation, 2 runs (14 atoms): 12 s (108 k-points, 4 steps) and 34 s (96 k-points, spin-polarised, 5 steps) on 16 vCPUs (AMD EPYC).", "r²SCAN+rVV10 single point with band energies (28 atoms, 120 k-points, bands at 78 k-points, spin-polarised): 1.8 min on 16 vCPUs (AMD EPYC).", "r²SCAN+rVV10 single point with density of states (28 atoms, 32 k-points, 256-point k-mesh for the density of states, spin-polarised): 63 s on 16 vCPUs (AMD EPYC).", "r²SCAN+rVV10+SOC single point with density of states (28 atoms, 32 k-points, 256-point k-mesh for the density of states): 1.8 min on 16 vCPUs (AMD EPYC).", "Together these used 2.7 vCPU-hours."]}}